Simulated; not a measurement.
{"formula": "CsTiI3", "space_group": "C2/c", "property": "infrared spectrum", "method": {"name": "r²SCAN+U+rVV10 (U = 1.4 eV on Ti), from the harmonic vibrations at Γ and the Born charges, with those charges from Berry phases, and with the electronic permittivity in PBEsol+U (U = 4 eV on Ti)", "program": "dft", "known_error": "In our tests of r²SCAN on 200 measured infrared and Raman lines of 41 crystals, half of the frequencies were within 1.6% and nine in ten within 7%, soft ones worst, but no intensity was compared with a measurement; none of those tests was on a magnet."}, "notes": ["By symmetry, the optical modes are 5Ag + 7Bg, seen in Raman spectra alone; and 7Au + 8Bu, seen in infrared spectra alone.", "Only a few kinds of bond are examined in naming a mode's motion, so it may also stretch others.", "The magnetic order has less symmetry than the atoms, and the modes are averaged over its domains, so any splitting that it causes is left out.", "The lines are at their harmonic, transverse frequencies. Stability away from Γ wasn't calculated. Intensities are areas, averaged over directions and for a mole of the formula as it's written. A relative one has the largest as 100, and is null where symmetry forbids the line. Brackets give the direction of the field that is absorbed. Only the main shares of the kinetic energy are given.", "The values leave out spin–orbit coupling.", "The remaining notes are on the crystal's structure and ground state.", "In our tests on five chlorides and bromides, the gap in r²SCAN with a U was up to 1.5 eV too narrow.", "r²SCAN+U+rVV10 can choose the wrong magnetic order, or give one to a crystal that really has none.", "With a U, an order of the d orbitals can distort a crystal far more than it really does."], "caution": "Some of these results are doubtful; see the notes after them.", "values": {"infrared_active_lines": 15, "strongest_line_cm-1": 178, "its_intensity_km_per_mol": 84.7, "total_intensity_km_per_mol": 316, "highest_polar_longitudinal_frequency_cm-1": 213, "lines": [{"frequency_cm-1": 20, "symmetry": "Bg", "relative_intensity": null, "raman_active": true, "kinetic_energy": "I 100%"}, {"frequency_cm-1": 35, "symmetry": "Bg", "relative_intensity": null, "raman_active": true, "kinetic_energy": "Cs 96%"}, {"frequency_cm-1": 36, "symmetry": "Ag", "relative_intensity": null, "raman_active": true, "kinetic_energy": "Cs 84%, I 16%"}, {"frequency_cm-1": 38, "symmetry": "Bu (⊥ b)", "relative_intensity": 20, "raman_active": false, "kinetic_energy": "Cs 76%, I 21%"}, {"frequency_cm-1": 38, "symmetry": "Bg", "relative_intensity": null, "raman_active": true, "kinetic_energy": "Cs 90%"}, {"frequency_cm-1": 44, "symmetry": "Au (∥ b)", "relative_intensity": 25, "raman_active": false, "kinetic_energy": "Cs 74%, I 22%"}, {"frequency_cm-1": 45, "symmetry": "Bu (⊥ b)", "relative_intensity": 25, "raman_active": false, "kinetic_energy": "Cs 75%, I 22%"}, {"frequency_cm-1": 50, "symmetry": "Bu (⊥ b)", "relative_intensity": 0, "raman_active": false, "kinetic_energy": "I 100%"}, {"frequency_cm-1": 62, "symmetry": "Ag", "relative_intensity": null, "raman_active": true, "kinetic_energy": "I 84%, Cs 16%"}, {"frequency_cm-1": 63, "symmetry": "Bg", "relative_intensity": null, "raman_active": true, "kinetic_energy": "I 87%"}, {"frequency_cm-1": 67, "symmetry": "Bg", "relative_intensity": null, "raman_active": true, "kinetic_energy": "I 100%"}, {"frequency_cm-1": 69, "symmetry": "Ag", "relative_intensity": null, "raman_active": true, "kinetic_energy": "I 100%"}, {"frequency_cm-1": 71, "symmetry": "Au (∥ b)", "relative_intensity": 0, "raman_active": false, "kinetic_energy": "I 90%"}, {"frequency_cm-1": 71, "symmetry": "Bu (⊥ b)", "relative_intensity": 0, "raman_active": false, "kinetic_energy": "I 91%"}, {"frequency_cm-1": 72, "symmetry": "Au (∥ b)", "relative_intensity": 2, "raman_active": false, "kinetic_energy": "I 93%"}, {"frequency_cm-1": 72, "symmetry": "Bu (⊥ b)", "relative_intensity": 2, "raman_active": false, "kinetic_energy": "I 93%"}, {"frequency_cm-1": 86, "symmetry": "Au (∥ b)", "relative_intensity": 0, "raman_active": false, "kinetic_energy": "I 85%, Ti 15%"}, {"frequency_cm-1": 94, "symmetry": "Ag", "relative_intensity": null, "raman_active": true, "kinetic_energy": "I 100%"}, {"frequency_cm-1": 95, "symmetry": "Bg", "relative_intensity": null, "raman_active": true, "kinetic_energy": "I 100%"}, {"frequency_cm-1": 99, "symmetry": "Bg", "relative_intensity": null, "raman_active": true, "kinetic_energy": "I 99%"}, {"frequency_cm-1": 120, "symmetry": "Ag", "relative_intensity": null, "raman_active": true, "kinetic_energy": "I 100%"}, {"frequency_cm-1": 169, "symmetry": "Au (∥ b)", "relative_intensity": 1, "raman_active": false, "kinetic_energy": "Ti 90%", "motion": "stretches Ti–I"}, {"frequency_cm-1": 173, "symmetry": "Bu (⊥ b)", "relative_intensity": 45, "raman_active": false, "kinetic_energy": "Ti 90%", "motion": "stretches Ti–I"}, {"frequency_cm-1": 178, "symmetry": "Bu (⊥ b)", "relative_intensity": 100, "raman_active": false, "kinetic_energy": "Ti 89%", "motion": "stretches Ti–I"}, {"frequency_cm-1": 200, "symmetry": "Bu (⊥ b)", "relative_intensity": 74, "raman_active": false, "kinetic_energy": "Ti 84%, I 16%", "motion": "stretches Ti–I"}, {"frequency_cm-1": 202, "symmetry": "Au (∥ b)", "relative_intensity": 77, "raman_active": false, "kinetic_energy": "Ti 84%, I 16%", "motion": "stretches Ti–I"}, {"frequency_cm-1": 206, "symmetry": "Au (∥ b)", "relative_intensity": 2, "raman_active": false, "kinetic_energy": "Ti 85%, I 15%", "motion": "stretches Ti–I"}]}, "structure": {"cell": {"a": 8.196, "b": 14.181, "c": 6.854, "beta": 90.82}, "sites": [["Cs", "4e", 0, 0.3337, 0.25], ["Ti", "4a", 0, 0, 0], ["I", "4e", 0, 0.833, 0.25], ["I", "8f", 0.2499, 0.4158, 0.744]], "relaxed_in": "r²SCAN+U+rVV10 (U = 1.4 eV on Ti)", "starting_structure": "a calculated one from the Materials Project"}, "ground_state": {"method": "r²SCAN+U+rVV10", "program": "dft", "energy_above_hull_meV_per_atom": 0, "magnetic_order": "antiferromagnetic"}, "notes_on_the_results": {"notes": ["HSE06 gave no electronic permittivity. One of its runs stopped before its end. So PBEsol stood in for HSE06, with a U of 4 eV on Ti. In our tests PBEsol+U's value was 8 to 34% above HSE06's in seven magnets, and 81% in one with a narrow gap, so it doesn't compare well with another crystal's in HSE06.", "The Born charges, as means over directions and each element's atoms, are 1.43 for Cs, 1.73 for Ti and −1.05 for I. A line's dipole needn't follow from the mean Born charges, since their principal values run from 1.49 to 2.16 for Ti and from −1.34 to −0.67 for I.", "The lowest vibration at Γ, at 20 cm⁻¹, is too near zero to tell whether the crystal would distort.", "The remaining notes are on the crystal's structure and ground state.", "The crystal's relaxation began in space group P6_3/mmc with 10 atoms in the primitive cell, and didn't keep that symmetry."]}, "run_times": {"this_property": ["r²SCAN+U+rVV10 finite-difference Γ-point phonons with their ground state (20 atoms, 24 k-points, spin-polarised): 50 min on 16 vCPUs (Intel Xeon).", "r²SCAN+U+rVV10 single point with Berry-phase polarisation, 31 runs (20 atoms, 40 k-points, spin-polarised): 55 s to 4.7 min each on 16 vCPUs (Intel Xeon), summing to 86 min.", "HSE06 single point (20 atoms, 9 k-points, spin-polarised): 1.9 h on 16 vCPUs (Intel Xeon).", "HSE06 DFPT permittivity and Born charges with their ground state, unfinished (20 atoms, 9 k-points, spin-polarised): 10 h on 32 vCPUs (Intel Xeon).", "PBEsol+U single point, 3 runs (20 atoms, spin-polarised): from 14 s (18 k-points) to 36 s (48 k-points) on 16 vCPUs, summing to 74 s.", "PBEsol+U single point, 2 runs (20 atoms, 8 k-points, spin-polarised, light settings): 27 to 28 s each on 4 vCPUs (Intel Xeon).", "PBEsol+U search for the lowest filling of the orbitals, 2 runs (20 atoms, 4 k-points, spin-polarised, light settings): 30 s to 5.0 min each on 4 vCPUs.", "PBEsol+U single point with band energies, 2 runs (20 atoms, 48 k-points, spin-polarised): 25 s (bands at 29 k-points) and 62 s (bands at 59 k-points) on 16 vCPUs.", "PBEsol+U DFPT permittivity and Born charges with their ground state (20 atoms, 18 k-points, further k-points of its own for the field's response, spin-polarised): 6.9 min on 16 vCPUs (AMD EPYC).", "Together these used 391 vCPU-hours."]}}